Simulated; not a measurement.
{"formula": "Ag4BiSb", "space_group": "F-43m", "property": "optical response and colour of a metal", "method": {"name": "r²SCAN", "program": "dft", "known_error": "In our tests on 21 metals, its reflectance near 633 nm missed the measured one by 4 percentage points in the median, but by 19 to 28 in copper, TiN and AuAl₂, and in an earlier test by 38 in VN."}, "notes": ["The spectrum is that of independent particles, without local fields or spin–orbit coupling. The free electrons' damping isn't calculated, but taken as 0.1 eV. The transitions between bands are smeared by 0.1 eV, and their lifetimes, which would smooth peaks and dips, are left out.", "A reflectance is a flat surface's at normal incidence, and the colour is that of its mirror reflection in daylight. They and ε are means over polarisations. The film is free-standing and has that mean ε, and the sunlight is AM1.5G. The sphere is far smaller than the wavelength, and a value for a range is a mean over photon energy. The dip is the lowest clear local minimum from 390 to 750 nm, and its place is only rough.", "r²SCAN puts the filled d bands of Ag too high, so any transitions from them begin too low, in a true metal by some tenths of an eV.", "The lowest plasmon is taken as the first energy at which ε₁ rises through zero with an ε₂ under 2, or under 5 if that zero is sharp. The strongest peak of energy loss can lie far higher. Over 8 eV ε₁ often grazes zero, so the plasmon can be many eV wide, and another zero could have counted. Its energy hasn't been tested against measurement."], "values": {"unscreened_plasma_energy_of_free_electrons_eV": 5.72, "lowest_plasmon_eV": 11.75, "interband_onset_eV": null, "reflectance_percent": {"450 nm": 57, "550 nm": 67, "633 nm": 69, "650 nm": 69}, "permittivity_at_633_nm": {"ε1": -13, "ε2": 24}, "dip_in_reflectance": {"wavelength_nm": 450, "reflectance_percent": 57}, "interband_ε2": {"0.5 eV": 51, "0.75 eV": 62, "1 eV": 36, "1.25 eV": 27, "1.5 eV": 29, "2 eV": 22, "3 eV": 15, "5 eV": 4.6}, "plasmonic_quality_−ε1/ε2_at_633_nm": 0.57, "colour_CIELAB": {"L*": 85, "a*": -2, "b*": 7, "C*": 7}, "sunlight_absorbed_by_an_opaque_piece_percent": 32, "daylight_through_a_10_nm_film_percent": 20, "absorption_of_a_small_sphere_in_water_um2_per_um3": {"400 to 700 nm": 14, "700 to 1350 nm": 4.2}, "mean_interband_ε2_from_800_to_2500_nm": 40}, "structure": {"cell": {"a": 7.99}, "sites": [["Ag", "16e", 0.625, 0.625, 0.625], ["Bi", "4a", 0, 0, 0], ["Sb", "4c", 0.25, 0.25, 0.25]], "relaxed_in": "r²SCAN", "starting_structure": "a calculated one from the Alexandria database"}, "ground_state": {"method": "r²SCAN", "program": "dft", "energy_above_hull_meV_per_atom": 154, "magnetic_order": "none"}, "notes_on_the_results": {"notes": ["With the transitions between bands, the lowest plasmon lies at 11.75 eV, where the mean ε₁ rises through zero and ε₂, with the free electrons' part, is 0.90.", "The mean ε₂ of the transitions between bands is already over 1 at 0.3 eV, the lowest energy that is looked at, so no onset is given. A clear window, in which it stays under 1 just above the plasmon, is looked for only where the plasmon lies under 5 eV.", "The absorption of a small sphere of it in water has no strong, clear peak between 0.5 and 5 eV, but rises to 113 μm² per μm³ by 5 eV. The sphere's plasmon needs ε₁ near −3.5 and a small ε₂."]}, "run_times": {"this_property": ["r²SCAN single point with independent-particle optics (6 atoms, 8×8×8 k-mesh, 92 bands, k·p interpolation between the k-points): 99 s on 4 vCPUs (Intel Xeon)."]}}